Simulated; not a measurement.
{"material": "amorphous Hf₅₉Ti₄₁ oxide", "nominal_atomic_percent": {"Hf": 19.67, "O": 66.67, "Ti": 13.67}, "how_its_cells_were_made": "The learned potential PET-MAD-S 1.6 cooled 6 melts of about 102 atoms (starting temperature 4100 to 4400 K) at 89 to 97 K/ps, with its pressure corrected to DFT's, to 45% of their starting temperature, and then to 300 K in a few ps. VASP, in r²SCAN+rVV10 without spin, then relaxed each glass's atoms and volume at 0 K. Springs kept the hot anions from pairing. So fast a quench leaves more disorder than a real glass has, and the composition may really crystallise or unmix.", "cell": "Number 3 of 6. One cell's values scatter about the glass's.", "atoms_in_the_cell": {"Hf": 20, "O": 68, "Ti": 14}, "structure": {"method": "A learned potential's quench, last relaxed in r²SCAN+rVV10 by our DFT code.", "cubic_cell_side_angstrom": 10.616, "positions_angstrom": {"Hf": [[6.3, 9.97, 8.23], [4.74, 10.03, 1.35], [0.85, 4.01, 3.58], [3.93, 2.62, 4.02], [8.04, 8.96, 2.46], [1.43, 1.29, 6.5], [0.12, 7.15, 2.9], [2.89, 4.69, 0.6], [9.93, 0.82, 8.75], [7.15, 1.6, 3.47], [9.22, 2.94, 5.7], [0.42, 8.26, 8.48], [8.04, 3.95, 8.55], [9.77, 3.79, 0.78], [2.04, 1.6, 1.28], [9.36, 10.25, 5.07], [7.37, 1.14, 0.14], [2.36, 10.15, 3.89], [4.27, 2.65, 8.87], [5.84, 6.88, 1.4]], "O": [[4.2, 9.37, 8.15], [2.67, 4.19, 4.61], [5.93, 3.84, 8.01], [8.19, 9.33, 6.43], [1.05, 10.33, 7.94], [0.82, 10.45, 5.18], [6.13, 6.33, 10.07], [3.76, 9.02, 5.01], [10.28, 7.75, 6.61], [4.75, 4.99, 1.25], [8.33, 4.9, 10.36], [5.88, 8.34, 6.72], [0.68, 2.34, 8.16], [5.53, 2.94, 2.76], [4.13, 4.67, 9.5], [5.63, 1.43, 4.84], [9.0, 2.44, 9.84], [1.87, 8.84, 9.85], [8.7, 6.92, 3.17], [2.28, 6.33, 10.24], [6.32, 0.63, 1.84], [7.28, 3.37, 4.84], [7.81, 2.51, 7.13], [2.4, 6.41, 2.2], [6.02, 2.67, 10.38], [0.71, 4.2, 10.06], [1.47, 5.5, 6.93], [9.4, 4.31, 4.13], [4.68, 3.64, 5.75], [5.56, 1.28, 7.65], [2.8, 3.65, 7.64], [9.04, 1.5, 4.28], [9.83, 1.03, 6.68], [5.91, 10.31, 10.18], [7.92, 0.42, 8.89], [0.62, 0.88, 10.5], [1.14, 10.6, 2.22], [3.31, 0.22, 0.03], [0.28, 2.63, 2.01], [4.96, 6.64, 3.28], [1.48, 8.15, 4.15], [0.62, 2.84, 5.3], [3.23, 8.9, 2.42], [7.57, 10.23, 3.93], [9.8, 9.02, 3.49], [10.61, 5.23, 1.96], [3.59, 0.87, 2.6], [7.47, 5.88, 8.03], [0.63, 5.88, 4.44], [7.5, 8.29, 8.68], [9.71, 4.23, 7.47], [7.5, 6.35, 5.44], [2.87, 1.26, 5.04], [7.04, 5.24, 2.27], [4.34, 8.03, 0.45], [4.36, 6.24, 7.29], [3.14, 6.63, 5.34], [6.03, 8.71, 2.29], [9.93, 9.54, 9.6], [3.01, 2.75, 10.49], [0.54, 8.19, 1.22], [7.93, 2.71, 1.65], [8.83, 10.41, 1.2], [3.03, 1.21, 8.01], [9.89, 6.85, 9.29], [2.6, 3.36, 2.36], [7.81, 7.61, 0.82], [2.15, 8.06, 7.21]], "Ti": [[7.94, 5.42, 3.95], [7.56, 7.63, 6.79], [0.88, 4.12, 8.23], [5.42, 5.57, 8.6], [2.49, 7.75, 0.65], [3.21, 4.88, 6.26], [6.1, 2.54, 6.28], [3.95, 8.09, 6.58], [2.8, 10.26, 8.95], [6.22, 3.8, 1.38], [1.15, 7.07, 5.81], [3.4, 7.32, 3.58], [10.61, 9.96, 0.79], [8.13, 6.87, 9.76]]}}, "density": {"method": "The volume that VASP's r²SCAN+rVV10 gave after the learned potential's quench.", "known_error": "It was 4% from the measured density (root mean square) in 45 oxide glasses and dense films.", "g_per_cm3": 7.39}, "thermal_conductivity": {"method": "Calculated by the harmonic theory of Allen and Feldman, in r²SCAN+rVV10 without spin, by our plane-wave PAW DFT code. That relaxed the cell's atoms again at its volume, to 0.003 eV/Å, and found its force constants by perturbation theory, at 500 eV and Γ. They were interpolated to 4×4×4 wavevectors, with the long-ranged forces of the Born charges. A mode's diffusivity sums its couplings to the others by the heat flux, and we gave that sum's delta function a Gaussian's standard deviation of 1.2 meV, which is four spacings of the lower half of the modes. The modes have Bose–Einstein statistics, and the structure is frozen at every temperature. Anharmonicity, the long free paths of sound waves, any electrons' heat and a film's interfaces are left out.", "known_error": "It usually reads low, and it failed its check on films. For about 55 bulk oxide glasses at room temperature, it gave a median 0.8 of the measured value, and 0.65 to 1.1 for eight in ten. About a quarter of those were measured as diffusivities, which we multiplied by our own heat capacities. For 19 oxide and nitride films the median was 0.8 too, but that range was 0.5 to 1.6, and it predicted the changes between one laboratory's films no better than assuming none. In–Zn and In–Ga–Zn oxides read 0.45 to 0.75, and no oxide of Hf or Zr could be checked. Other temperatures are nearly unchecked, and the cold values can be much lower still, as Si₃N₄'s was at 100 K.", "at_300_k_w_per_m_k": 0.919, "along_x_y_and_z_at_300_k_w_per_m_k": [0.957, 0.874, 0.927], "by_temperature_w_per_m_k": {"100 K": 0.403, "150 K": 0.587, "200 K": 0.733, "250 K": 0.84, "300 K": 0.919, "400 K": 1.02, "500 K": 1.08, "600 K": 1.11}}, "dielectric_response": {"method": "Perturbation theory in r²SCAN+rVV10 by our DFT code, on a shifted 2×2×2 mesh, with the ions' part from the harmonic modes at Γ. One soft mode can dominate that part in a cell.", "known_error": "These weren't themselves checked against measurements. In 356 oxide cells both constants were a median 2% above those of a method in VASP, whose static constant erred by about 25% against measured oxides. That one was 1.6 to 1.8 times too high for five of nine films with much La or Zr, and only 0.4 to 0.6 of the four highest measured constants, those of Nb₂O₅, SrTa₂O₆, LaLuO₃ and a bismuth borate.", "electronic_dielectric_constant": 4.89, "static_dielectric_constant": 21.6, "mean_born_charges_e": {"Hf": 5.22, "O": -2.56, "Ti": 4.98}}, "run_times": ["r²SCAN+rVV10 relaxation, perturbation theory with a field and Allen–Feldman sums in our DFT code (102 atoms): 729 s on 16 vCPUs (AMD EPYC)."]}